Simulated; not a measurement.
{"formula": "Cu2CdSnTe3Se", "space_group": "Cm", "property": "band gap", "method": {"name": "HSE06, without phonons or spin–orbit coupling, but for the values that name the coupling", "program": "dft", "known_error": "In our tests on 80 compounds of Cu or Ag, HSE06 missed the measured gap by 0.35 eV on average, and was usually too narrow."}, "notes": ["The change that spin–orbit coupling makes to the gap is from HSE06 made self-consistent with it.", "Coordinates of k are in the reciprocal axes of the conventional cell."], "structure": {"cell": {"a": 8.645, "b": 8.661, "c": 7.406, "beta": 125.35}, "sites": [["Cu", "4b", 0, 0.2374, 0], ["Cd", "2a", 0.4826, 0, 0.478], ["Sn", "2a", 0.0055, 0, 0.483], ["Te", "2a", 0.6099, 0, 0.2022], ["Te", "4b", 0.1379, 0.2489, 0.7732], ["Se", "2a", 0.1045, 0, 0.2104]], "relaxed_in": "r²SCAN+rVV10", "starting_structure": "a calculated one from the Open Quantum Materials Database"}, "values": {"band_gap_eV": 0.65, "gap_type": "direct", "valence_top_at": "Γ", "conduction_bottom_at": "Γ", "least_direct_gap_eV": 0.65, "band_gap_with_spin_orbit_eV": 0.49, "least_direct_gap_with_spin_orbit_eV": 0.49}, "ground_state": {"method": "r²SCAN+rVV10", "program": "dft", "energy_above_hull_meV_per_atom": 25, "band_gap_eV": 0.11, "band_gap_with_spin_orbit_eV": 0.0, "magnetic_order": "none"}, "notes_on_the_results": {"notes": ["The conduction bands are as low at the zone-boundary point k = (1, 0, −0.5), to within 0.01 eV."]}, "run_times": {"this_property": ["HSE06 single point with band energies, 6 runs (8 atoms): from 28 s (32 k-points, bands at 5 k-points) to 64 s (75 k-points, bands at 4 k-points) on 16 vCPUs, summing to 3.8 min.", "HSE06 single point, 3 runs (8 atoms): from 54 s (32 k-points) to 2.7 min (75 k-points) on 16 vCPUs, summing to 4.8 min.", "HSE06+SOC single point with band energies, 2 runs (8 atoms, 45 k-points): 2.4 min (bands at 5 k-points) and 2.4 min (bands at 2 k-points) on 32 vCPUs (AMD EPYC).", "Together these used 4.9 vCPU-hours."]}}